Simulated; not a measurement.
{"series": "Monolayers with K as an adatom", "what_changes": "the host", "about": "These values are gathered from the members' own records, and the series may have further members that aren't given here. A pair of members is compared in the methods that have both. The methods disagree on it if two put it in opposite orders, each by more than any stated margin, and it's otherwise too close to tell if one is within that margin. Signs are counted likewise. A percentage is null where the mean size is within the margin. Agreement between methods doesn't show that they're right.", "quantities": [{"quantity": "the neutral defect's formation energy, with every element from its own phase, in eV", "methods_and_checks": ["Plane-wave DFT in our DFT code, of single defects or pairs in free-standing monolayers, in cells of 72 to 252 sites at Γ, with no spin–orbit coupling. Each charge's lowest shape and spin was searched for, and charged cells are corrected to a lone defect. HSE06, r²SCAN+rVV10 and rev-vdW-DF2 are relaxed on their own lattices. The screened hybrid, whose exact exchange follows the sheet's screening, is a single point on HSE06's structure. X_Y is X on a site of Y, v a vacancy, ad an adatom and i an interstitial. The levels missed their lab check, by about 15% of the gap against 12 that were measured on substrates, and ordered those no better than chance. HSE06's type of doping was right in 24 of 26 cases. No formation energy was checked against a measurement."], "members": [{"member": "K_ad in MoS₂", "note": "A carrier spreads over the cell, so this value depends on the cell's size. In r²SCAN+rVV10 it moves by +0.22 eV from Γ to the zone's boundary.", "HSE06": -0.8, "r²SCAN+rVV10": -1.15, "rev-vdW-DF2": -0.9}, {"member": "K_ad in WS₂", "note": "A carrier spreads over the cell, so this value depends on the cell's size. In r²SCAN+rVV10 it moves by +0.31 eV from Γ to the zone's boundary.", "HSE06": -0.37, "r²SCAN+rVV10": -0.72, "rev-vdW-DF2": -0.53}, {"member": "K_ad in WSe₂", "note": "A carrier spreads over the cell, so this value depends on the cell's size. In r²SCAN+rVV10 it moves by +0.23 eV from Γ to the zone's boundary.", "HSE06": -0.06, "r²SCAN+rVV10": -0.42, "rev-vdW-DF2": -0.25}, {"member": "K_ad in MoSe₂", "note": "The defect overlaps its images, so this value depends on the cell's size. In r²SCAN+rVV10 it moves by +0.16 eV from Γ to the zone's boundary. In r²SCAN+rVV10, rev-vdW-DF2 and r²SCAN+rVV10 in the large cell a carrier spreads over the cell, unlike in HSE06.", "HSE06": -0.44, "r²SCAN+rVV10": -0.8, "rev-vdW-DF2": -0.55}, {"member": "K_ad in MoTe₂", "note": "The defect overlaps its images, so this value depends on the cell's size. In r²SCAN+rVV10 it moves by +0.12 eV from Γ to the zone's boundary. In r²SCAN+rVV10, rev-vdW-DF2, r²SCAN+rVV10 in the large cell and r²SCAN+rVV10 in VASP a carrier spreads over the cell, unlike in HSE06.", "HSE06": -0.56, "r²SCAN+rVV10": -0.71, "rev-vdW-DF2": -0.5}, {"member": "K_ad in h-BN", "note": "In HSE06 electrons reach far into the cell's vacuum, so that state may not be bound.", "HSE06": 0.83, "r²SCAN+rVV10": 0.73, "rev-vdW-DF2": 0.63}, {"member": "K_ad in InSe", "note": "A carrier spreads over the cell, so this value depends on the cell's size. In r²SCAN+rVV10 it moves by +0.33 eV from Γ to the zone's boundary.", "HSE06": -0.85, "r²SCAN+rVV10": -1.03, "rev-vdW-DF2": -1.28}, {"member": "K_ad in phosphorene", "note": "The defect overlaps its images, so this value depends on the cell's size. In r²SCAN+rVV10 it moves by +0.21 eV from Γ to the zone's boundary. In r²SCAN+rVV10 and rev-vdW-DF2 a carrier spreads over the cell, unlike in HSE06.", "HSE06": -0.68, "r²SCAN+rVV10": -1.1, "rev-vdW-DF2": -1.06}, {"member": "K_ad in HfS₂", "note": "A carrier spreads over the cell, so this value depends on the cell's size. In r²SCAN+rVV10 it moves by +0.06 eV from Γ to the zone's boundary.", "HSE06": -1.61, "r²SCAN+rVV10": -1.96, "rev-vdW-DF2": -1.91}, {"member": "K_ad in ZrS₂", "note": "A carrier spreads over the cell, so this value depends on the cell's size. In r²SCAN+rVV10 it moves by +0.06 eV from Γ to the zone's boundary.", "HSE06": -1.82, "r²SCAN+rVV10": -2.17, "rev-vdW-DF2": -2.1}, {"member": "K_ad in HfSe₂", "note": "A carrier spreads over the cell, so this value depends on the cell's size. In r²SCAN+rVV10 it moves by +0.06 eV from Γ to the zone's boundary.", "HSE06": -1.52, "r²SCAN+rVV10": -1.83, "rev-vdW-DF2": -1.75}, {"member": "K_ad in PtSe₂", "note": "The defect overlaps its images, so this value depends on the cell's size. In r²SCAN+rVV10 it moves by +0.15 eV from Γ to the zone's boundary. In rev-vdW-DF2 a carrier spreads over the cell, unlike in HSE06. At the charge 0, r²SCAN+rVV10 has another shape or spin than HSE06, and rev-vdW-DF2 starts from that.", "HSE06": -0.92, "r²SCAN+rVV10": -1.22, "rev-vdW-DF2": -1.13}, {"member": "K_ad in PtS₂", "HSE06": -1.19, "r²SCAN+rVV10": -1.44, "rev-vdW-DF2": -1.31}, {"member": "K_ad in SnS₂", "note": "A carrier spreads over the cell, so this value depends on the cell's size. In r²SCAN+rVV10 it moves by +0.18 eV from Γ to the zone's boundary.", "HSE06": -1.62, "r²SCAN+rVV10": -1.99, "rev-vdW-DF2": -2.03}, {"member": "K_ad in SnSe₂", "note": "A carrier spreads over the cell, so this value depends on the cell's size. In r²SCAN+rVV10 it moves by +0.17 eV from Γ to the zone's boundary.", "HSE06": -1.79, "r²SCAN+rVV10": -2.09, "rev-vdW-DF2": -2.07}, {"member": "K_ad in PdSe₂", "HSE06": -0.88, "r²SCAN+rVV10": -1.22, "rev-vdW-DF2": -1.07}, {"member": "K_ad in GaSe", "note": "A carrier spreads over the cell, so this value depends on the cell's size. In r²SCAN+rVV10 it moves by +0.03 eV from Γ to the zone's boundary. At the charge 0, r²SCAN+rVV10 has another shape or spin than HSE06, and rev-vdW-DF2 starts from that.", "HSE06": -0.11, "r²SCAN+rVV10": -0.27, "rev-vdW-DF2": -0.69}, {"member": "K_ad in GaS", "note": "In r²SCAN+rVV10 and rev-vdW-DF2 a carrier spreads over the cell, unlike in HSE06. At the charge 0, r²SCAN+rVV10 has another shape or spin than HSE06, and rev-vdW-DF2 starts from that.", "HSE06": -0.19, "r²SCAN+rVV10": -0.45, "rev-vdW-DF2": -0.52}, {"member": "K_ad in GaTe", "note": "A carrier spreads over the cell, so this value depends on the cell's size. In r²SCAN+rVV10 it moves by +0.16 eV from Γ to the zone's boundary.", "HSE06": -0.26, "r²SCAN+rVV10": -0.52, "rev-vdW-DF2": -0.63}, {"member": "K_ad in SnO", "note": "At the charge 0, r²SCAN+rVV10 has another shape or spin than HSE06, and rev-vdW-DF2 starts from that.", "HSE06": 0.3, "r²SCAN+rVV10": 0.19, "rev-vdW-DF2": 0.38}, {"member": "K_ad in SnS", "note": "A carrier spreads over the cell, so this value depends on the cell's size. In r²SCAN+rVV10 it moves by +0.06 eV from Γ to the zone's boundary. At the charge 0, r²SCAN+rVV10 has another shape or spin than HSE06, and rev-vdW-DF2 starts from that.", "HSE06": -0.05, "r²SCAN+rVV10": -0.24, "rev-vdW-DF2": -0.27}, {"member": "K_ad in SnSe", "note": "A carrier spreads over the cell, so this value depends on the cell's size. In r²SCAN+rVV10 it moves by +0.31 eV from Γ to the zone's boundary.", "HSE06": -0.21, "r²SCAN+rVV10": -0.42, "rev-vdW-DF2": -0.38}, {"member": "K_ad in GeS", "note": "At the charge 0, r²SCAN+rVV10 has another shape or spin than HSE06, and rev-vdW-DF2 starts from that.", "HSE06": -0.27, "r²SCAN+rVV10": -0.51, "rev-vdW-DF2": -0.44}, {"member": "K_ad in GeSe", "note": "At the charge 0, r²SCAN+rVV10 has another shape or spin than HSE06, and rev-vdW-DF2 starts from that.", "HSE06": -0.19, "r²SCAN+rVV10": -0.47, "rev-vdW-DF2": -0.33}, {"member": "K_ad in MoSSe on the S face", "note": "A carrier spreads over the cell, so this value depends on the cell's size. In r²SCAN+rVV10 it moves by +0.18 eV from Γ to the zone's boundary.", "HSE06": -1.01, "r²SCAN+rVV10": -1.35, "rev-vdW-DF2": -1.11}, {"member": "K_ad in MoSSe on the Se face", "note": "The defect overlaps its images, so this value depends on the cell's size. In r²SCAN+rVV10 it moves by +0.17 eV from Γ to the zone's boundary. In r²SCAN+rVV10 and rev-vdW-DF2 a carrier spreads over the cell, unlike in HSE06.", "HSE06": -0.25, "r²SCAN+rVV10": -0.62, "rev-vdW-DF2": -0.38}, {"member": "K_ad in WSSe on the S face", "note": "A carrier spreads over the cell, so this value depends on the cell's size. In r²SCAN+rVV10 it moves by +0.26 eV from Γ to the zone's boundary.", "HSE06": -0.58, "r²SCAN+rVV10": -0.93, "rev-vdW-DF2": -0.75}, {"member": "K_ad in WSSe on the Se face", "note": "A carrier spreads over the cell, so this value depends on the cell's size. In r²SCAN+rVV10 it moves by +0.21 eV from Γ to the zone's boundary.", "HSE06": 0.14, "r²SCAN+rVV10": -0.22, "rev-vdW-DF2": -0.1}, {"member": "K_ad in WTe₂", "note": "The defect overlaps its images, so this value depends on the cell's size. In r²SCAN+rVV10 it moves by +0.24 eV from Γ to the zone's boundary. In r²SCAN+rVV10 and rev-vdW-DF2 a carrier spreads over the cell, unlike in HSE06.", "HSE06": -0.21, "r²SCAN+rVV10": -0.5, "rev-vdW-DF2": -0.32}, {"member": "K_ad in PdS₂", "HSE06": -0.9, "r²SCAN+rVV10": -1.25, "rev-vdW-DF2": -1.14}, {"member": "K_ad in arsenene", "note": "A carrier spreads over the cell, so this value depends on the cell's size. In r²SCAN+rVV10 it moves by +0.24 eV from Γ to the zone's boundary.", "HSE06": -0.43, "r²SCAN+rVV10": -0.66, "rev-vdW-DF2": -0.59}, {"member": "K_ad in antimonene", "note": "A carrier spreads over the cell, so this value depends on the cell's size. In r²SCAN+rVV10 it moves by +0.18 eV from Γ to the zone's boundary. The defect bends or strains the whole cell, so its energies depend on the cell's size, and a substrate would change them.", "HSE06": -0.36, "r²SCAN+rVV10": -0.54, "rev-vdW-DF2": -0.47}], "agreement": {"margin": 0.1, "all methods": {"on_each_member's_sign": {"agree": 29, "disagree": 1, "too_close_to_tell": 2}, "on_each_pair's_order": {"agree": 388, "disagree": 19, "too_close_to_tell": 89}}, "r²SCAN+rVV10 against HSE06": {"on_each_member's_sign": {"agree": 29, "disagree": 1, "too_close_to_tell": 2}, "on_each_pair's_order": {"agree": 418, "disagree": 0, "too_close_to_tell": 78}, "mean_difference": -0.282, "mean_absolute_difference_as_percent_of_the_mean_size": 42.1, "mean_absolute_difference_in_changes_between_members_as_percent_of_their_mean_size": 13.7}, "rev-vdW-DF2 against HSE06": {"on_each_member's_sign": {"agree": 29, "disagree": 0, "too_close_to_tell": 3}, "on_each_pair's_order": {"agree": 403, "disagree": 9, "too_close_to_tell": 84}, "mean_difference": -0.209, "mean_absolute_difference_as_percent_of_the_mean_size": 32.6, "mean_absolute_difference_in_changes_between_members_as_percent_of_their_mean_size": 20.8}}}, {"quantity": "the (+1/0) level, in eV above the middle of each method's own gap", "methods_and_checks": ["Plane-wave DFT in our DFT code, of single defects or pairs in free-standing monolayers, in cells of 72 to 252 sites at Γ, with no spin–orbit coupling. Each charge's lowest shape and spin was searched for, and charged cells are corrected to a lone defect. HSE06, r²SCAN+rVV10 and rev-vdW-DF2 are relaxed on their own lattices. The screened hybrid, whose exact exchange follows the sheet's screening, is a single point on HSE06's structure. X_Y is X on a site of Y, v a vacancy, ad an adatom and i an interstitial. The levels missed their lab check, by about 15% of the gap against 12 that were measured on substrates, and ordered those no better than chance. HSE06's type of doping was right in 24 of 26 cases. No formation energy was checked against a measurement."], "members": [{"member": "K_ad in MoS₂", "note": "HSE06's gap is 2.22 eV. A carrier spreads over the cell, so this is a shallow, band-like level whose depth is mostly set by the cell's size, above all in the screened hybrid. In r²SCAN+rVV10 it moves by +0.22 eV from Γ to the zone's boundary.", "HSE06": 0.67, "screened hybrid": 0.68, "r²SCAN+rVV10": 0.52, "rev-vdW-DF2": 0.52}, {"member": "K_ad in WS₂", "note": "HSE06's gap is 2.36 eV. A carrier spreads over the cell, so this is a shallow, band-like level whose depth is mostly set by the cell's size, above all in the screened hybrid. In r²SCAN+rVV10 it moves by +0.31 eV from Γ to the zone's boundary.", "HSE06": 0.74, "screened hybrid": 0.72, "r²SCAN+rVV10": 0.61, "rev-vdW-DF2": 0.57}, {"member": "K_ad in WSe₂", "note": "HSE06's gap is 2.08 eV. A carrier spreads over the cell, so this is a shallow, band-like level whose depth is mostly set by the cell's size, above all in the screened hybrid. In r²SCAN+rVV10 it moves by +0.23 eV from Γ to the zone's boundary.", "HSE06": 0.62, "screened hybrid": 0.6, "r²SCAN+rVV10": 0.5, "rev-vdW-DF2": 0.43}, {"member": "K_ad in MoSe₂", "note": "HSE06's gap is 1.98 eV. The defect overlaps its images, so this value depends on the cell's size. In r²SCAN+rVV10 it moves by +0.16 eV from Γ to the zone's boundary. In r²SCAN+rVV10, rev-vdW-DF2, r²SCAN+rVV10 with spin–orbit coupling and r²SCAN+rVV10 in the large cell a carrier spreads over the cell, unlike in HSE06.", "HSE06": 0.56, "screened hybrid": 0.56, "r²SCAN+rVV10": 0.45, "rev-vdW-DF2": 0.42}, {"member": "K_ad in MoTe₂", "note": "HSE06's gap is 1.57 eV. The defect overlaps its images, so this value depends on the cell's size. In r²SCAN+rVV10 it moves by +0.12 eV from Γ to the zone's boundary. In r²SCAN+rVV10, rev-vdW-DF2, r²SCAN+rVV10 with spin–orbit coupling, r²SCAN+rVV10 in the large cell and r²SCAN+rVV10 in VASP a carrier spreads over the cell, unlike in HSE06.", "HSE06": 0.22, "screened hybrid": 0.32, "r²SCAN+rVV10": 0.29, "rev-vdW-DF2": 0.29}, {"member": "K_ad in h-BN", "note": "HSE06's gap is 5.67 eV. In HSE06 electrons reach far into the cell's vacuum, so that state may not be bound.", "HSE06": 0.39, "screened hybrid": 0.69, "r²SCAN+rVV10": 0.21, "rev-vdW-DF2": 0.19}, {"member": "K_ad in InSe", "note": "HSE06's gap is 2.27 eV. A carrier spreads over the cell, so this is a shallow, band-like level whose depth is mostly set by the cell's size, above all in the screened hybrid. In r²SCAN+rVV10 it moves by +0.33 eV from Γ to the zone's boundary.", "HSE06": 0.78, "screened hybrid": 0.87, "r²SCAN+rVV10": 0.7, "rev-vdW-DF2": 0.4}, {"member": "K_ad in phosphorene", "note": "HSE06's gap is 1.60 eV. The defect overlaps its images, so this value depends on the cell's size. In r²SCAN+rVV10 it moves by +0.21 eV from Γ to the zone's boundary. In r²SCAN+rVV10, rev-vdW-DF2 and r²SCAN+rVV10 with spin–orbit coupling a carrier spreads over the cell, unlike in HSE06.", "HSE06": 0.3, "screened hybrid": 0.22, "r²SCAN+rVV10": 0.07, "rev-vdW-DF2": -0.04}, {"member": "K_ad in HfS₂", "note": "HSE06's gap is 2.18 eV. A carrier spreads over the cell, so this is a shallow, band-like level whose depth is mostly set by the cell's size, above all in the screened hybrid. In r²SCAN+rVV10 it moves by +0.05 eV from Γ to the zone's boundary.", "HSE06": 0.83, "screened hybrid": 0.86, "r²SCAN+rVV10": 0.59, "rev-vdW-DF2": 0.4}, {"member": "K_ad in ZrS₂", "note": "HSE06's gap is 2.05 eV. A carrier spreads over the cell, so this is a shallow, band-like level whose depth is mostly set by the cell's size, above all in the screened hybrid. In r²SCAN+rVV10 it moves by +0.06 eV from Γ to the zone's boundary.", "HSE06": 0.79, "screened hybrid": 0.78, "r²SCAN+rVV10": 0.57, "rev-vdW-DF2": 0.38}, {"member": "K_ad in HfSe₂", "note": "HSE06's gap is 1.36 eV. A carrier spreads over the cell, so this is a shallow, band-like level whose depth is mostly set by the cell's size, above all in the screened hybrid. In r²SCAN+rVV10 it moves by +0.05 eV from Γ to the zone's boundary.", "HSE06": 0.46, "screened hybrid": 0.47, "r²SCAN+rVV10": 0.29, "rev-vdW-DF2": 0.1}, {"member": "K_ad in PtSe₂", "note": "HSE06's gap is 1.98 eV. The defect overlaps its images, so this value depends on the cell's size. In r²SCAN+rVV10 it moves by +0.15 eV from Γ to the zone's boundary. In rev-vdW-DF2 a carrier spreads over the cell, unlike in HSE06. At the charge 0, r²SCAN+rVV10 has another shape or spin than HSE06, and rev-vdW-DF2 starts from that.", "HSE06": 0.53, "screened hybrid": 0.5, "r²SCAN+rVV10": 0.41, "rev-vdW-DF2": 0.3}, {"member": "K_ad in PtS₂", "note": "HSE06's gap is 2.69 eV.", "HSE06": 0.67, "screened hybrid": 0.63, "r²SCAN+rVV10": 0.59, "rev-vdW-DF2": 0.49}, {"member": "K_ad in SnS₂", "note": "HSE06's gap is 2.52 eV. A carrier spreads over the cell, so this is a shallow, band-like level whose depth is mostly set by the cell's size, above all in the screened hybrid. In r²SCAN+rVV10 it moves by +0.18 eV from Γ to the zone's boundary.", "HSE06": 0.87, "screened hybrid": 0.93, "r²SCAN+rVV10": 0.62, "rev-vdW-DF2": 0.39}, {"member": "K_ad in SnSe₂", "note": "HSE06's gap is 1.52 eV. A carrier spreads over the cell, so this is a shallow, band-like level whose depth is mostly set by the cell's size, above all in the screened hybrid. In r²SCAN+rVV10 it moves by +0.17 eV from Γ to the zone's boundary.", "HSE06": 0.43, "screened hybrid": 0.46, "r²SCAN+rVV10": 0.25, "rev-vdW-DF2": 0.06}, {"member": "K_ad in PdSe₂", "note": "HSE06's gap is 2.21 eV.", "HSE06": 0.35, "screened hybrid": 0.25, "r²SCAN+rVV10": 0.17, "rev-vdW-DF2": 0.17}, {"member": "K_ad in GaSe", "note": "HSE06's gap is 2.85 eV. A carrier spreads over the cell, so this is a shallow, band-like level whose depth is mostly set by the cell's size, above all in the screened hybrid. In r²SCAN+rVV10 it moves by +0.03 eV from Γ to the zone's boundary. At the charge 0, r²SCAN+rVV10 has another shape or spin than HSE06, and rev-vdW-DF2 starts from that. In the screened hybrid the charge 0 is never the lowest (negative U).", "HSE06": 1.03, "screened hybrid": 1.13, "r²SCAN+rVV10": 0.93, "rev-vdW-DF2": 0.57}, {"member": "K_ad in GaS", "note": "HSE06's gap is 3.24 eV. In r²SCAN+rVV10, rev-vdW-DF2 and r²SCAN+rVV10 with spin–orbit coupling a carrier spreads over the cell, unlike in HSE06. At the charge 0, r²SCAN+rVV10 has another shape or spin than HSE06, and rev-vdW-DF2 starts from that.", "HSE06": 1.16, "screened hybrid": 1.17, "r²SCAN+rVV10": 1.0, "rev-vdW-DF2": 0.82}, {"member": "K_ad in GaTe", "note": "HSE06's gap is 2.17 eV. A carrier spreads over the cell, so this is a shallow, band-like level whose depth is mostly set by the cell's size, above all in the screened hybrid. In r²SCAN+rVV10 it moves by +0.16 eV from Γ to the zone's boundary.", "HSE06": 0.72, "screened hybrid": 0.75, "r²SCAN+rVV10": 0.58, "rev-vdW-DF2": 0.39}, {"member": "K_ad in SnO", "note": "HSE06's gap is 3.99 eV. At the charge 0, r²SCAN+rVV10 has another shape or spin than HSE06, and rev-vdW-DF2 starts from that.", "HSE06": 0.77, "screened hybrid": 0.84, "r²SCAN+rVV10": 0.78, "rev-vdW-DF2": 0.7}, {"member": "K_ad in SnS", "note": "HSE06's gap is 2.23 eV. A carrier spreads over the cell, so this is a shallow, band-like level whose depth is mostly set by the cell's size, above all in the screened hybrid. In r²SCAN+rVV10 it moves by +0.06 eV from Γ to the zone's boundary. At the charge 0, r²SCAN+rVV10 has another shape or spin than HSE06, and rev-vdW-DF2 starts from that.", "HSE06": 0.79, "screened hybrid": 0.89, "r²SCAN+rVV10": 0.65, "rev-vdW-DF2": 0.41}, {"member": "K_ad in SnSe", "note": "HSE06's gap is 1.60 eV. A carrier spreads over the cell, so this is a shallow, band-like level whose depth is mostly set by the cell's size, above all in the screened hybrid. In r²SCAN+rVV10 it moves by +0.30 eV from Γ to the zone's boundary.", "HSE06": 0.55, "screened hybrid": 0.63, "r²SCAN+rVV10": 0.46, "rev-vdW-DF2": 0.33}, {"member": "K_ad in GeS", "note": "HSE06's gap is 2.46 eV. At the charge 0, r²SCAN+rVV10 has another shape or spin than HSE06, and rev-vdW-DF2 starts from that.", "HSE06": 0.62, "screened hybrid": 0.56, "r²SCAN+rVV10": 0.5, "rev-vdW-DF2": 0.34}, {"member": "K_ad in GeSe", "note": "HSE06's gap is 1.91 eV. At the charge 0, r²SCAN+rVV10 has another shape or spin than HSE06, and rev-vdW-DF2 starts from that. In HSE06 the charge 0 is never the lowest (negative U).", "HSE06": 0.54, "screened hybrid": 0.5, "r²SCAN+rVV10": 0.42, "rev-vdW-DF2": 0.24}, {"member": "K_ad in MoSSe on the S face", "note": "HSE06's gap is 2.10 eV. A carrier spreads over the cell, so this is a shallow, band-like level whose depth is mostly set by the cell's size, above all in the screened hybrid. In r²SCAN+rVV10 it moves by +0.19 eV from Γ to the zone's boundary.", "HSE06": 0.62, "screened hybrid": 0.63, "r²SCAN+rVV10": 0.49, "rev-vdW-DF2": 0.48}, {"member": "K_ad in MoSSe on the Se face", "note": "HSE06's gap is 2.10 eV. The defect overlaps its images, so this value depends on the cell's size. In r²SCAN+rVV10 it moves by +0.17 eV from Γ to the zone's boundary. In the screened hybrid, r²SCAN+rVV10, rev-vdW-DF2 and r²SCAN+rVV10 with spin–orbit coupling a carrier spreads over the cell, unlike in HSE06.", "HSE06": 0.61, "screened hybrid": 0.62, "r²SCAN+rVV10": 0.48, "rev-vdW-DF2": 0.46}, {"member": "K_ad in WSSe on the S face", "note": "HSE06's gap is 2.24 eV. A carrier spreads over the cell, so this is a shallow, band-like level whose depth is mostly set by the cell's size, above all in the screened hybrid. In r²SCAN+rVV10 it moves by +0.26 eV from Γ to the zone's boundary.", "HSE06": 0.69, "screened hybrid": 0.67, "r²SCAN+rVV10": 0.56, "rev-vdW-DF2": 0.51}, {"member": "K_ad in WSSe on the Se face", "note": "HSE06's gap is 2.24 eV. A carrier spreads over the cell, so this is a shallow, band-like level whose depth is mostly set by the cell's size, above all in the screened hybrid. In r²SCAN+rVV10 it moves by +0.21 eV from Γ to the zone's boundary.", "HSE06": 0.68, "screened hybrid": 0.66, "r²SCAN+rVV10": 0.56, "rev-vdW-DF2": 0.44}, {"member": "K_ad in WTe₂", "note": "HSE06's gap is 1.53 eV. The defect overlaps its images, so this value depends on the cell's size. In r²SCAN+rVV10 it moves by +0.24 eV from Γ to the zone's boundary. In r²SCAN+rVV10, rev-vdW-DF2 and r²SCAN+rVV10 with spin–orbit coupling a carrier spreads over the cell, unlike in HSE06.", "HSE06": 0.36, "screened hybrid": 0.37, "r²SCAN+rVV10": 0.29, "rev-vdW-DF2": 0.27}, {"member": "K_ad in PdS₂", "note": "HSE06's gap is 2.19 eV.", "HSE06": 0.43, "screened hybrid": 0.4, "r²SCAN+rVV10": 0.25, "rev-vdW-DF2": 0.19}, {"member": "K_ad in arsenene", "note": "HSE06's gap is 2.27 eV. A carrier spreads over the cell, so this is a shallow, band-like level whose depth is mostly set by the cell's size, above all in the screened hybrid. In r²SCAN+rVV10 it moves by +0.23 eV from Γ to the zone's boundary.", "HSE06": 0.5, "screened hybrid": 0.52, "r²SCAN+rVV10": 0.4, "rev-vdW-DF2": 0.24}, {"member": "K_ad in antimonene", "note": "HSE06's gap is 1.80 eV. A carrier spreads over the cell, so this is a shallow, band-like level whose depth is mostly set by the cell's size, above all in the screened hybrid. In r²SCAN+rVV10 it moves by +0.17 eV from Γ to the zone's boundary.", "HSE06": 0.32, "screened hybrid": 0.36, "r²SCAN+rVV10": 0.24, "rev-vdW-DF2": 0.11}], "agreement": {"margin": 0.1, "all methods": {"on_each_member's_sign": {"agree": 29, "disagree": 0, "too_close_to_tell": 3}, "on_each_pair's_order": {"agree": 239, "disagree": 24, "too_close_to_tell": 233}}, "screened hybrid against HSE06": {"on_each_member's_sign": {"agree": 32, "disagree": 0}, "on_each_pair's_order": {"agree": 326, "disagree": 5, "too_close_to_tell": 165}, "mean_difference": 0.02, "mean_absolute_difference_as_percent_of_the_mean_size": 8.1, "mean_absolute_difference_in_changes_between_members_as_percent_of_their_mean_size": 30.7}, "r²SCAN+rVV10 against HSE06": {"on_each_member's_sign": {"agree": 31, "disagree": 0, "too_close_to_tell": 1}, "on_each_pair's_order": {"agree": 323, "disagree": 1, "too_close_to_tell": 172}, "mean_difference": -0.13, "mean_absolute_difference_as_percent_of_the_mean_size": 22.1, "mean_absolute_difference_in_changes_between_members_as_percent_of_their_mean_size": 29.2}, "rev-vdW-DF2 against HSE06": {"on_each_member's_sign": {"agree": 29, "disagree": 0, "too_close_to_tell": 3}, "on_each_pair's_order": {"agree": 268, "disagree": 13, "too_close_to_tell": 215}, "mean_difference": -0.251, "mean_absolute_difference_as_percent_of_the_mean_size": 41.7, "mean_absolute_difference_in_changes_between_members_as_percent_of_their_mean_size": 58.7}}}, {"quantity": "the (0/-1) level, in eV above the middle of each method's own gap", "methods_and_checks": ["Plane-wave DFT in our DFT code, of single defects or pairs in free-standing monolayers, in cells of 72 to 252 sites at Γ, with no spin–orbit coupling. Each charge's lowest shape and spin was searched for, and charged cells are corrected to a lone defect. HSE06, r²SCAN+rVV10 and rev-vdW-DF2 are relaxed on their own lattices. The screened hybrid, whose exact exchange follows the sheet's screening, is a single point on HSE06's structure. X_Y is X on a site of Y, v a vacancy, ad an adatom and i an interstitial. The levels missed their lab check, by about 15% of the gap against 12 that were measured on substrates, and ordered those no better than chance. HSE06's type of doping was right in 24 of 26 cases. No formation energy was checked against a measurement."], "members": [{"member": "K_ad in MoS₂", "note": "No such level was found in or near the gap."}, {"member": "K_ad in WS₂", "note": "No such level was found in or near the gap."}, {"member": "K_ad in WSe₂", "note": "HSE06's gap is 2.08 eV. A carrier spreads over the cell at one of the two charges, so this value depends on the cell's size. In r²SCAN+rVV10 it moves by -0.22 eV from Γ to the zone's boundary. At the charge -1 the carrier is lower when spread over the cell in r²SCAN+rVV10, where a higher state that holds it is counted.", "HSE06": 1.34, "screened hybrid": 1.31, "r²SCAN+rVV10": 1.31, "rev-vdW-DF2": 1.14}, {"member": "K_ad in MoSe₂", "note": "No such level was found in or near the gap."}, {"member": "K_ad in MoTe₂", "note": "HSE06's gap is 1.57 eV. In HSE06 and the screened hybrid the perfect sheet's own level for trapped electrons is deeper than this one or within 0.2 eV of it, so in this step the defect holds them little better, if at all. In r²SCAN+rVV10, rev-vdW-DF2, r²SCAN+rVV10 with spin–orbit coupling, r²SCAN+rVV10 in the large cell and r²SCAN+rVV10 in VASP a carrier spreads over the cell, unlike in HSE06. At the charge -1, r²SCAN+rVV10 has another shape or spin than HSE06, and rev-vdW-DF2 starts from that.", "HSE06": 0.78, "screened hybrid": 0.87, "r²SCAN+rVV10": 0.85, "rev-vdW-DF2": 0.91}, {"member": "K_ad in h-BN", "note": "Its ion drifted away from the sheet."}, {"member": "K_ad in InSe", "note": "HSE06's gap is 2.27 eV. A carrier spreads over the cell at one of the two charges, so this value depends on the cell's size. In r²SCAN+rVV10 it moves by -0.30 eV from Γ to the zone's boundary. At the charge -1 the carrier is lower when spread over the cell in HSE06, where a higher state that holds it is counted.", "HSE06": 1.77, "screened hybrid": 1.71, "r²SCAN+rVV10": 1.63}, {"member": "K_ad in phosphorene", "note": "HSE06's gap is 1.60 eV. The defect overlaps its images, so this value depends on the cell's size.", "HSE06": 1.01, "screened hybrid": 0.94}, {"member": "K_ad in HfS₂", "note": "No such level was found in or near the gap."}, {"member": "K_ad in ZrS₂", "note": "No such level was found in or near the gap."}, {"member": "K_ad in HfSe₂", "note": "No such level was found in or near the gap."}, {"member": "K_ad in PtSe₂", "note": "HSE06's gap is 1.98 eV. The defect overlaps its images, so this value depends on the cell's size. In r²SCAN+rVV10 it moves by +0.20 eV from Γ to the zone's boundary. In rev-vdW-DF2 a carrier spreads over the cell, unlike in HSE06. At the charge 0, r²SCAN+rVV10 has another shape or spin than HSE06, and rev-vdW-DF2 starts from that. At the charge -1, r²SCAN+rVV10 has another shape or spin than HSE06, and rev-vdW-DF2 starts from that.", "HSE06": 1.26, "screened hybrid": 1.23, "r²SCAN+rVV10": 1.13, "rev-vdW-DF2": 1.01}, {"member": "K_ad in PtS₂", "note": "HSE06's gap is 2.69 eV. In the screened hybrid the perfect sheet's own level for trapped electrons is deeper than this one or within 0.2 eV of it, so in this step the defect holds them little better, if at all.", "HSE06": 1.4, "screened hybrid": 1.42, "r²SCAN+rVV10": 1.39, "rev-vdW-DF2": 1.32}, {"member": "K_ad in SnS₂", "note": "HSE06's gap is 2.52 eV. A carrier spreads over the cell at one of the two charges, so this value depends on the cell's size.", "HSE06": 1.48, "screened hybrid": 1.5}, {"member": "K_ad in SnSe₂", "note": "No such level was found in or near the gap."}, {"member": "K_ad in PdSe₂", "note": "HSE06's gap is 2.21 eV.", "HSE06": 1.07, "screened hybrid": 1.05, "r²SCAN+rVV10": 0.96, "rev-vdW-DF2": 0.87}, {"member": "K_ad in GaSe", "note": "HSE06's gap is 2.85 eV. A carrier spreads over the cell at one of the two charges, so this value depends on the cell's size. In r²SCAN+rVV10 it moves by +0.01 eV from Γ to the zone's boundary. At the charge 0, r²SCAN+rVV10 has another shape or spin than HSE06, and rev-vdW-DF2 starts from that. In the screened hybrid the charge 0 is never the lowest (negative U).", "HSE06": 1.11, "screened hybrid": 1.02, "r²SCAN+rVV10": 0.98, "rev-vdW-DF2": 1.48}, {"member": "K_ad in GaS", "note": "HSE06's gap is 3.24 eV. In r²SCAN+rVV10, rev-vdW-DF2 and r²SCAN+rVV10 with spin–orbit coupling a carrier spreads over the cell, unlike in HSE06. At the charge 0, r²SCAN+rVV10 has another shape or spin than HSE06, and rev-vdW-DF2 starts from that.", "HSE06": 1.34, "screened hybrid": 1.34, "r²SCAN+rVV10": 1.31, "rev-vdW-DF2": 1.25}, {"member": "K_ad in GaTe", "note": "No such level was found in or near the gap."}, {"member": "K_ad in SnO", "note": "HSE06's gap is 3.99 eV. At the charge 0, r²SCAN+rVV10 has another shape or spin than HSE06, and rev-vdW-DF2 starts from that. At the charge -1, r²SCAN+rVV10 has another shape or spin than HSE06, and rev-vdW-DF2 starts from that.", "HSE06": 1.26, "screened hybrid": 1.41, "r²SCAN+rVV10": 1.2, "rev-vdW-DF2": 1.15}, {"member": "K_ad in SnS", "note": "No such level was found in or near the gap."}, {"member": "K_ad in SnSe", "note": "No such level was found in or near the gap."}, {"member": "K_ad in GeS", "note": "HSE06's gap is 2.46 eV. At the charge 0, r²SCAN+rVV10 has another shape or spin than HSE06, and rev-vdW-DF2 starts from that.", "HSE06": 0.7, "screened hybrid": 0.72, "r²SCAN+rVV10": 0.73, "rev-vdW-DF2": 0.88}, {"member": "K_ad in GeSe", "note": "HSE06's gap is 1.91 eV. At the charge 0, r²SCAN+rVV10 has another shape or spin than HSE06, and rev-vdW-DF2 starts from that. In HSE06 the charge 0 is never the lowest (negative U).", "HSE06": 0.38, "screened hybrid": 0.41, "r²SCAN+rVV10": 0.5, "rev-vdW-DF2": 0.55}, {"member": "K_ad in MoSSe on the S face", "note": "No such level was found in or near the gap."}, {"member": "K_ad in MoSSe on the Se face", "note": "No such level was found in or near the gap."}, {"member": "K_ad in WSSe on the S face", "note": "No such level was found in or near the gap."}, {"member": "K_ad in WSSe on the Se face", "note": "No such level was found in or near the gap."}, {"member": "K_ad in WTe₂", "note": "HSE06's gap is 1.53 eV. The defect overlaps its images, so this value depends on the cell's size. In r²SCAN+rVV10 it moves by -0.24 eV from Γ to the zone's boundary. In HSE06 and the screened hybrid the perfect sheet's own level for trapped electrons is deeper than this one or within 0.2 eV of it, so in this step the defect holds them little better, if at all. In r²SCAN+rVV10, rev-vdW-DF2 and r²SCAN+rVV10 with spin–orbit coupling a carrier spreads over the cell, unlike in HSE06.", "HSE06": 0.94, "screened hybrid": 0.91, "r²SCAN+rVV10": 0.93, "rev-vdW-DF2": 0.85}, {"member": "K_ad in PdS₂", "note": "HSE06's gap is 2.19 eV. At the charge -1, r²SCAN+rVV10 has another shape or spin than HSE06, and rev-vdW-DF2 starts from that.", "HSE06": 1.62, "screened hybrid": 1.53, "r²SCAN+rVV10": 1.2}, {"member": "K_ad in arsenene", "note": "No such level was found in or near the gap."}, {"member": "K_ad in antimonene", "note": "HSE06's gap is 1.80 eV. A carrier spreads over the cell at one of the two charges, so this value depends on the cell's size. In r²SCAN+rVV10 it moves by +0.12 eV from Γ to the zone's boundary. At the charge -1 the carrier is lower when spread over the cell in HSE06 and r²SCAN+rVV10, where a higher state that holds it is counted.", "HSE06": 1.17, "screened hybrid": 1.2, "r²SCAN+rVV10": 1.13, "rev-vdW-DF2": 0.95}], "agreement": {"margin": 0.1, "all methods": {"on_each_member's_sign": {"agree": 16, "disagree": 0}, "on_each_pair's_order": {"agree": 77, "disagree": 9, "too_close_to_tell": 34}}, "screened hybrid against HSE06": {"on_each_member's_sign": {"agree": 16, "disagree": 0}, "on_each_pair's_order": {"agree": 97, "disagree": 0, "too_close_to_tell": 23}, "mean_difference": -0.00375, "mean_absolute_difference_as_percent_of_the_mean_size": 4.2, "mean_absolute_difference_in_changes_between_members_as_percent_of_their_mean_size": 17.6}, "r²SCAN+rVV10 against HSE06": {"on_each_member's_sign": {"agree": 14, "disagree": 0}, "on_each_pair's_order": {"agree": 68, "disagree": 3, "too_close_to_tell": 20}, "mean_difference": -0.0636, "mean_absolute_difference_as_percent_of_the_mean_size": 8.2, "mean_absolute_difference_in_changes_between_members_as_percent_of_their_mean_size": 31.7}, "rev-vdW-DF2 against HSE06": {"on_each_member's_sign": {"agree": 12, "disagree": 0}, "on_each_pair's_order": {"agree": 38, "disagree": 5, "too_close_to_tell": 23}, "mean_difference": -0.0325, "mean_absolute_difference_as_percent_of_the_mean_size": 16.4, "mean_absolute_difference_in_changes_between_members_as_percent_of_their_mean_size": 63.8}}}]}